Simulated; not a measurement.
{"formula": "TiV2Ru5B2", "space_group": "P4/mbm", "property": "Mössbauer parameters", "of": {"nucleus": "99Ru"}, "method": {"name": "r²SCAN", "program": "dft", "known_error": "In our tests its isomer shifts missed 11 measured ones by 0.06 mm/s on average, of a range of 1.9."}, "notes": ["The parameters are for atoms at rest. Velocities are for the γ ray of 89.4 keV. The coupling is eQVzz, for the excited level's tabulated quadrupole moment Q of +231 mb (Stone, IAEA, INDC(NDS)-0833, 2021). A site's number counts its element's sites in the structure's order.", "The hyperfine field rests on the calculated magnetic order, leaves out its orbital and dipolar parts, which can be as large, and isn't given as a value. In our tests on two oxides, with parallel spins, it was 0.9 and 2.9 times the measured one.", "The isomer shift is against Ru metal, from the density at the nucleus by a straight line that is fitted to the measured shifts of 11 sites. Four of those are complex ions, which we calculated in salts of our own choice. We haven't compared this nucleus's calculated couplings with measured ones.", "The gradients are those of the magnetic state, whose order, uneven filling of the orbitals or slight distortion can give a site a gradient or an asymmetry that the structure's symmetry forbids.", "A range runs over a site's atoms, which the magnetic state makes differ.", "The remaining notes are on the crystal's structure and ground state.", "r²SCAN can give a metal moments that are too large, or that the real one lacks, and can choose the wrong order."], "caution": "The crystal's structure or ground state is in some doubt; see the notes after the results.", "values": {"sites": {"Ru1": {"isomer_shift_mm_per_s": -0.08, "quadrupole_coupling_mm_per_s": -0.44, "Vzz_1e21_V_per_m2": -5.73, "asymmetry": 0.33, "Vzz_axis": "at right angles to c", "contact_hyperfine_field_T": null}, "Ru2": {"isomer_shift_mm_per_s": -0.08, "quadrupole_coupling_mm_per_s": -0.11, "Vzz_1e21_V_per_m2": -1.38, "asymmetry": {"from": 0.02, "to": 0.1}, "Vzz_axis": "at right angles to c", "contact_hyperfine_field_T": null}}, "mean_isomer_shift_mm_per_s": -0.08}, "structure": {"cell": {"a": 9.144, "c": 2.94}, "sites": [["Ti", "2a", 0, 0, 0], ["V", "4g", 0.177, 0.677, 0], ["Ru", "2c", 0, 0.5, 0.5], ["Ru", "8j", 0.0744, 0.2139, 0.5], ["B", "4g", 0.376, 0.876, 0]], "relaxed_in": "r²SCAN", "starting_structure": "a calculated one from the Alexandria database"}, "ground_state": {"method": "r²SCAN", "program": "dft", "energy_above_hull_meV_per_atom": 80, "magnetic_order": "antiferromagnetic", "kind_of_order_is_decided_in_this_method": false}, "notes_on_the_results": {"notes": ["At Ru1 the calculation gives a contact hyperfine field of zero.", "At Ru2 the calculation gives a contact hyperfine field of size 0.0 to 2.6 T.", "By Löwdin's projections, Ru1's d orbitals hold 7.25 electrons, and dxy + dx²−y² − (dxz + dyz)/2 − dz² is +0.12, with z along the axis of Vzz; Ru2's d orbitals hold 7.31 electrons, and dxy + dx²−y² − (dxz + dyz)/2 − dz² is −0.02, with z along the axis of Vzz. These counts move charge from anions to cations, so they compare only between sites with like neighbours, and to about 0.03 electron. A positive imbalance makes Vzz more positive, but uneven p orbitals, which aren't counted, often outweigh it.", "The remaining notes are on the crystal's structure and ground state.", "The magnetic order is undecided, since the lowest states are too close to rank with confidence."]}, "run_times": {"this_property": ["r²SCAN single point with electric field gradients, 2 runs (20 atoms, spin-polarised): 2.7 min (352 k-points) and 4.3 min (750 k-points) on 16 vCPUs (Intel Xeon).", "r²SCAN single point (20 atoms, 352 k-points, spin-polarised): 2.6 min on 16 vCPUs (Intel Xeon).", "Together these used 2.6 vCPU-hours."]}}